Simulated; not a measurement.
{"formula": "LiNiPO4", "space_group": "Pnma", "property": "the optical frequencies, with the atoms that move in each", "method": {"name": "lattice dynamics at Γ, starting from the crystal as relaxed in rev-vdW-DF2", "program": "VASP 6.6.1", "run_in": "rev-vdW-DF2", "as_run": ["VASP calculated the vibrations at Γ from displacements in rev-vdW-DF2, for the relaxed crystal, in its magnetic order."], "in_general": "The harmonic frequencies at the zone centre of the primitive cell are calculated in the ground state's own method and magnetic order, for a metal or an insulator. They leave out the longitudinal shift, anharmonicity and the rest of the zone, so they can't show that a crystal is stable. Against 15 or more crystals' measurements, r²SCAN's and HSE06's highest frequency was typically 2 or 3% off, more if soft. Our DFT code gives the force constants, or VASP the forces on displaced atoms, from which our own scripts take them. The scripts impose the crystal's symmetry and the acoustic sum rule, and find the modes."}, "notes": ["VASP calculated the vibrations at Γ from displacements in rev-vdW-DF2, for the relaxed crystal, in its magnetic order."], "values": {"lowest_optical_vibration_at_Γ_in_cm⁻¹": 110, "highest_vibration_at_Γ_without_the_longitudinal_shift_in_cm⁻¹": 1074}, "structure": {"cell": {"a": 10.017, "b": 5.858, "c": 4.688}, "sites": [["Li", "4a", 0, 0, 0], ["Ni", "4c", 0.2259, 0.25, 0.4866], ["P", "4c", 0.4062, 0.25, 0.9203], ["O", "4c", 0.0501, 0.25, 0.704], ["O", "4c", 0.4032, 0.25, 0.2472], ["O", "8d", 0.1664, 0.5403, 0.2769]], "relaxed_in": "rev-vdW-DF2", "starting_structure": "a measured one from the Crystallography Open Database"}, "notes_on_the_results": {"notes": ["Optical vibrations at Γ in cm⁻¹, each with the element that has the largest share of its kinetic energy: 110 (54% Ni), 117 (60% Ni), 124 (44% O), 155 (54% O), 163 (70% Ni), 169 (61% Ni), 178 (45% O), 180 (88% O), 181 (44% O), 189 (60% Li), 189 (81% Ni), 192 (74% Ni), 193 (85% O), 196 (92% Ni), 212 (49% Li), 214 (44% O), 225 (36% Li), 233 (45% O), 242 (57% O), 243 (74% O), 248 (63% O), 249 (83% O), 253 (32% Ni), 256 (98% Li), 257 (56% O), 260 (88% Li), 262 (55% Li), 277 (41% O), 290 (44% Li), 294 (54% Ni), 296 (49% Li), 296 (42% Ni), 298 (91% O), 310 (95% O), 312 (91% O), 316 (81% O), 319 (62% O), 336 (87% O), 343 (91% O), 350 (65% Li), 362 (58% Li), 399 (97% O), 417 (96% O), 427 (96% O), 431 (81% O), 443 (95% O), 443 (77% Li), 446 (98% O), 446 (68% Li), 474 (96% O), 486 (54% Li), 491 (81% O), 500 (75% Li), 506 (62% O), 509 (59% O), 532 (59% O), 536 (79% O), 538 (74% O), 547 (82% O), 548 (82% O), 551 (78% O), 596 (77% O), 598 (64% O), 608 (79% O), 610 (67% O), 877 (97% O), 879 (98% O), 882 (98% O), 882 (98% O), 891 (60% O), 898 (58% O), 901 (58% O), 909 (57% O), 956 (59% O), 962 (59% O), 966 (61% O), 1026 (57% O), 1029 (58% O), 1042 (58% O), 1049 (55% O), 1074 (56% O). In a polar crystal these are the transverse frequencies.", "Each element's frequency in cm⁻¹, if one of its atoms moved in every primitive cell, all in step, with the other atoms held, as a root mean square over sites and directions: Li 360, Ni 223, P 695 and O 565. The root mean square of all the frequencies at Γ, with the three acoustic ones as zero, is 527 cm⁻¹."]}, "run_times": {"this_calculation": ["VASP, rev-vdW-DF2 forces in one displaced cell for Γ phonons, 28 runs (28 atoms, 80 k-points, spin-polarised): 10 to 27 min each on 16 vCPUs, summing to 7.6 h."]}}